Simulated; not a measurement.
{"formula": "Ag6CdF12", "space_group": "R-3", "property": "magnetic ground state among collinear orders", "method": {"name": "r²SCAN", "program": "dft", "known_error": "On oxides and halides that come out as metals without a U in our tests, it told rightly whether a magnet has a net moment or is an antiferromagnet in 25 of 44, and gave moments to 32 of 38 that have no magnetic order. Its competing phases and elements may have used any of our builds. Put on one zero, their energies agreed within 0.13 meV per atom in nine of ten, but about one magnetic run in fifty ended in another state."}, "notes": ["The moments are spins alone, and a site's is that within a sphere whose radius is about 0.4 of its atom's shortest bond.", "A label such as F1 counts that element's sites, in the structure's order.", "Without a U, r²SCAN can turn an insulating oxide or halide with moments into a metal.", "r²SCAN can give a metal moments that are too large, or that the real one lacks, and can choose the wrong order."], "caution": "Some of these results are doubtful; see the notes after them.", "values": {"magnetic_order": "ferromagnetic", "kind_of_order_is_decided_in_this_method": true, "net_moment_μB_per_formula_unit": 4.0, "magnetisation_T": 0.17, "site_moments_μB": {"Ag": 0.41, "F1": 0.09, "F2": 0.16}, "spin_polarisation_at_fermi_level_percent": -100, "whole_band_gap_of_the_insulating_spin_eV": 2.77, "list_of_orders": [{"order": "parallel spins", "energy_meV_per_magnetic_atom": 0}, {"order": "spins opposed in 2/3 of the Ag–Ag pairs at 3.62 Å and 1/3 at 3.63 Å", "energy_meV_per_magnetic_atom": 7.1}, {"order": "spins opposed in none of the Ag–Ag pairs at 3.62 Å and half at 3.63 Å", "energy_meV_per_magnetic_atom": 8.1}, {"order": "spins opposed in none of the Ag–Ag pairs at 3.62 Å and all at 3.63 Å", "energy_meV_per_magnetic_atom": 14.5}, {"order": "spins opposed in all of the Ag–Ag pairs at 3.62 Å and 2/3 at 3.63 Å", "energy_meV_per_magnetic_atom": 15.4}]}, "structure": {"cell": {"a": 10.113, "c": 9.566}, "sites": [["Ag", "18f", 0.0391, 0.2593, 0.6539], ["Cd", "3a", 0, 0, 0], ["F", "18f", 0.0146, 0.1901, 0.8753], ["F", "18f", 0.0094, 0.2171, 0.3898]], "relaxed_in": "r²SCAN", "starting_structure": "a calculated one from the Alexandria database"}, "ground_state": {"method": "r²SCAN", "program": "dft", "energy_above_hull_meV_per_atom": 38}, "notes_on_the_results": {"notes": ["By their coarse meshes of k-points, the list's energies can be several meV off.", "The polarisation is averaged over about 0.1 eV, and is negative since it favours the minority spin.", "This is the lowest state found from 11 collinear starts. The list's distances and energies, per Ag, are from rougher runs with fewer k-points, on the structure relaxed from parallel spins. With the full k-points, and relaxed only where that promised a gain, the best other state lies 7.1 meV per Ag higher. The list leaves out further states, from +27 up.", "It is a half-metal, with its gap in the majority spin."]}}